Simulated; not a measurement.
{"property": "migration barrier of a dopant or an impurity", "host": "Nb", "host_structure": "bcc", "guest": "Sn", "defect": "Sn on a site of Nb, paired with a vacancy of Nb", "definition": "The highest point of the lowest path that was found on which the guest can travel without end in at least one direction, counted from the defect's lowest form (a form is a relaxed local minimum). As for diffusion in equilibrium, the path needn't pass through that form, though a guest that starts there has to get out of it first. Only paths on which the vacancy stays within 4.7 Å of the guest's site count, so the path has any way that the vacancy needs round the guest as well as their exchange. It leaves out the energy to form the vacancy.", "method": "Plane-wave PAW DFT in our DFT code, on the host's r²SCAN lattice, with the supercell fixed and all atoms free. Forms were relaxed from many starts and joined by climbing-image elastic bands, in r²SCAN at 420 eV, in 128 sites with 2×2×2 k-points. In all it took 8 relaxations and 12 bands in r²SCAN. r²SCAN's barrier is from single points on the deciding structures, at 520 eV with 4×4×4 k-points. It has no spin polarisation. There is no zero-point, thermal, spin–orbit or added dispersion term.", "known_errors": "r²SCAN missed 10 measured activation energies of solutes in Cu and Al by 0.23 eV on average (at worst 0.56 too low). No other host was checked. The search can miss a lower form or path. A second one, with other random starts and twice the effort, moved 3 of 97 barriers by over 0.1 eV. VASP, on the same structures, came within 0.02 eV of 18 r²SCAN barriers of closed-shell defects in hosts with a gap, on average, and 0.11 at worst.", "migration_barrier_eV": {"r2SCAN": 0.71}, "r2SCAN_barrier_is_for_travel": "in all three dimensions", "highest_hop_in_which_the_guest_moves": {"top_over_the_lowest_form_eV": {"r2SCAN": 0.67}, "top_over_its_own_lower_end_in_r2SCAN_as_relaxed_eV": 0.66}, "diffusion_by_thermal_vacancies": {"about": "The activation energy is the formation energy, less the binding (positive if they attract), plus the migration barrier, all in r²SCAN.", "r2SCAN_vacancy_formation_eV": 2.82, "r2SCAN_binding_of_the_lowest_pair_eV": 0.42, "r2SCAN_activation_energy_eV": 3.12}, "directions": {"about": "These are r²SCAN's as relaxed, and those by extent count from form A. Directions and planes are in the conventional cell, and stand for their equivalents, which together may span more dimensions than one path does. All but the lowest had a lighter search, and so are upper bounds.", "r2SCAN_barriers_by_extent_of_travel_eV": {"in all three dimensions": 0.73}}, "path": {"about": "Structures and energies here are r²SCAN's as relaxed, before the final single points, and energies count from form A. A letter stands for all of a form's copies by symmetry, and a hop may be taken either way. Up to five of the lowest forms are listed, with those on the path. Other atoms than those named may lie well off their sites.", "forms": {"A": {"r2SCAN_energy_eV": 0.0, "is": "Sn on a site of Nb, with a site of Nb empty 2.9 Å from its own. Nearest to the guest are 13 Nb at 2.93 to 3.36 Å."}, "B": {"r2SCAN_energy_eV": 0.15, "is": "Sn on a site of Nb, with a site of Nb empty 3.3 Å from its own. Nearest to the guest are 8 Nb at 2.91 to 2.94 Å and 5 Nb at 3.19 to 3.26 Å."}, "C": {"r2SCAN_energy_eV": 0.39, "is": "Sn on a site of Nb, with a site of Nb empty 4.7 Å from its own. Nearest to the guest are 8 Nb at 2.93 to 2.98 Å and 6 Nb at 3.25 to 3.33 Å."}}, "hops": [{"hop": 1, "between": ["A", "B"], "largest_moves": "Nb by 2.6 Å", "r2SCAN_energies_along_it_eV": [0.0, 0.05, 0.48, 0.73, 0.63, 0.29, 0.17, 0.15], "is_the_highest": true}, {"hop": 2, "between": ["A", "A"], "largest_moves": "Sn by 2.5 Å", "r2SCAN_energies_along_it_eV": [0.0, 0.13, 0.46, 0.66, 0.49, 0.14, 0.0]}], "a_sequence_of_hops_that_repeats": [1, 1, 2], "at_the_highest_saddle": "Nearest to the guest are 8 Nb at 2.88 to 2.98 Å and 5 Nb at 3.19 to 3.28 Å."}, "r2SCAN_as_relaxed_by_sites_in_the_supercell_eV": {"128": 0.73}, "structures": {"about": "The cells are the host's r²SCAN ones. The atoms are those within 4.5 Å of the guest, in Å from it, as r²SCAN relaxed them. The saddle needn't lie beside the lowest form.", "space_group": "Im-3m (229)", "conventional_cell_ang": [[3.303, 0.0, 0.0], [0.0, 3.303, 0.0], [0.0, 0.0, 3.303]], "supercell_ang": [[0.0, 13.213, 0.0], [13.213, 0.0, 0.0], [0.0, 0.0, -13.213]], "lowest_form": ["Sn 0.00 0.00 0.00", "Nb -1.85 1.60 -1.61", "Nb 1.60 -1.85 -1.61", "Nb 1.61 1.60 1.85", "Nb -1.74 1.63 1.74", "Nb 1.63 -1.74 1.74", "Nb -1.74 -1.74 -1.63", "Nb -1.74 -1.74 1.74", "Nb -0.02 3.16 0.02", "Nb 3.16 -0.02 0.02", "Nb -0.02 -0.02 -3.16", "Nb -3.36 -0.07 0.07", "Nb -0.07 -3.36 0.07", "Nb -0.07 -0.07 3.36", "Nb -0.12 3.16 -3.17", "Nb 3.17 3.16 0.12", "Nb 3.16 -0.13 -3.17"], "highest_saddle": ["Sn 0.00 0.00 0.00", "Nb 1.69 1.69 1.62", "Nb -1.59 -1.59 -1.83", "Nb -1.72 1.73 1.59", "Nb 1.73 -1.72 1.59", "Nb -1.70 -1.70 1.65", "Nb 0.87 0.87 -2.64", "Nb -1.73 1.64 -1.78", "Nb 1.64 -1.73 -1.78", "Nb 0.01 0.01 3.19", "Nb -0.01 3.20 -0.17", "Nb 3.20 -0.01 -0.17", "Nb -3.28 -0.02 -0.06", "Nb -0.02 -3.28 -0.06"]}, "warnings_in_any_run_including_those_set_aside": {"cutoff_below_recommended": "The cutoff of 420 eV is below the recommended 500 eV."}, "run_times": ["a stretch of the search, which is many r²SCAN relaxations and elastic bands, in our DFT code, 2 runs (127 atoms): 1,913 to 6,510 s each on 32 vCPUs (AMD EPYC).", "r²SCAN single point, at the higher cutoff and on the finer mesh, in our DFT code, 5 runs (127 atoms): 418 to 598 s each on 16 vCPUs (AMD EPYC).", "r²SCAN relaxation and single point of a cell without the pair, in our DFT code, 3 runs (127 to 128 atoms): 572 to 763 s each on 16 vCPUs (AMD EPYC)."]}